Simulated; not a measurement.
{"formula": "CrVO4", "space_group": "Imma", "property": "orbital make-up of the electronic states", "method": {"name": "r²SCAN+U (U = 1 eV on Cr and 1 eV on V), with Löwdin's projections of the states", "program": "our DFT code", "known_error": "In our tests on eleven compounds of Cr to Ni, VASP's U, which acts on other orbitals than our DFT code's, gave the d states 1 to 9 points more of the valence edge, in one made the lowest empty state another band's, and moved the d states' centre up by up to 0.4 eV and the anion's p down by up to 0.6 in the five where those were compared, while another choice of orbitals often changes a share by 10 to 60% of itself."}, "notes": ["Our DFT code projects the states on free atoms' orbitals, made orthogonal by Löwdin's method, and our own script averages over energy, so counts and shares are approximate.", "A shell's centre is the mean energy of the middle 80% of its filled states, over all its element's atoms, and its marks are the means around their 10% and 90% points. Its count includes its share of the bonds, so a formally empty shell has one too.", "What a shell has below the lowest energy that is counted, as in the 2s bands of N, O and F, is left out, so its count can be short.", "Energies are from the valence-band top, and states are counted down to −12 eV. A shell may have gaps between its marks, so its centre is a mean and needn't be a level. Weight in a distant band can pull a mark far out, and the centre too.", "The U lowers the filled states of the shell that it acts on and raises the empty ones, so these figures depend on its size.", "The shares of the highest filled and the lowest empty state are means over any states that are degenerate with them. Those within 0.3 eV can differ, since a flatter band nearby can outweigh that state.", "The rest of the states lies in shells that aren't named, such as most elements' outer s, or in no orbital, as between the atoms. Most metals' empty p shells aren't projected on, so their neighbours' counts and shares take in part of that weight.", "The remaining notes are on the crystal's structure and ground state.", "In our tests on oxides, the gap in r²SCAN with a U missed measured ones by 0.5 eV on average, and was about as often too wide as too narrow.", "r²SCAN+U can choose the wrong magnetic order, or give one to a crystal that really has none."], "caution": "The crystal's structure or ground state is in some doubt; see the notes after the results.", "structure": {"cell": {"a": 6.103, "b": 5.983, "c": 6.648}, "sites": [["Cr", "4a", 0, 0, 0], ["V", "4e", 0, 0.25, 0.4523], ["O", "8h", 0, 0.0253, 0.299], ["O", "8i", 0.2088, 0.25, 0.9813]], "relaxed_in": "r²SCAN+U (U = 1 eV on Cr and 1 eV on V)", "starting_structure": "a calculated one from the Materials Project"}, "values": {"filled_shells": {"Cr 3d": {"electrons_per_atom": 4.0, "centre_eV": -2.4, "lower_mark_eV": -5.5, "upper_mark_eV": -0.4}, "V 3d": {"electrons_per_atom": 2.9, "centre_eV": -4.59, "lower_mark_eV": -6.1, "upper_mark_eV": -2.0}, "O 2p": {"electrons_per_atom": 4.8, "centre_eV": -3.69, "lower_mark_eV": -5.8, "upper_mark_eV": -1.4}}, "shares_within_0.3_eV_of_the_valence_band_top_percent": {"O 2p": 47, "Cr 3d": 46, "V 3d": 4, "the rest": 2}, "shares_within_0.3_eV_of_the_conduction_band_bottom_percent": {"V 3d": 69, "O 2p": 15, "Cr 3d": 12, "the rest": 4}, "shares_of_the_highest_filled_state_percent": {"O 2p": 54, "Cr 3d": 42, "V 3d": 2, "the rest": 1}, "shares_of_the_lowest_empty_state_percent": {"V 3d": 67, "Cr 3d": 16, "O 2p": 12, "the rest": 5}}, "ground_state": {"method": "r²SCAN+U", "program": "our DFT code", "energy_above_hull_meV_per_atom": 41, "magnetic_order": "antiferromagnetic"}, "notes_on_the_results": {"notes": ["The remaining notes are on the crystal's structure and ground state.", "The crystal's relaxation moved far from the starting structure.", "The crystal lies 41 meV per atom above another structure of this formula, a measured one (COD 1537316) in space group Cmcm."]}, "run_times": {"this_property": ["Our DFT code, r²SCAN+U single point with density of states (24 atoms, 80 k-points, 810-point k-mesh for the density of states, spin-polarised): 95 s on 16 vCPUs (Intel Xeon)."]}}